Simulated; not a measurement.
{"formula": "AgZn7Al4", "space_group": "P-3m1", "property": "plasma frequency and Fermi velocity", "method": {"name": "r²SCAN", "program": "The DFT code and BoltzTraP2 26.3.1", "known_error": "In our tests on 28 metals, its plasma frequencies missed the measured ones by 13% in the median and were mostly too high, most of all in the magnets Fe and FeSn, at 1.7 and 2.6 times the measured."}, "notes": ["The sums over the Fermi surface are at 300 K, without spin–orbit coupling. The plasma frequency is Drude's, unscreened. All electrons are taken to have one mean free path λ, which isn't calculated. Correlations that make electrons heavier are left out."], "caution": "Some of these results are doubtful; see the notes after them.", "values": {"plasma_frequency_eV": 7.75, "rms_fermi_velocity_1e5_m_per_s": 11.3, "resistivity_times_mean_free_path_1e-16_ohm_m2": 9.9, "lowest_plasma_frequency_eV": 6.25, "highest_plasma_frequency_eV": 8.4, "resistivity_times_mean_free_path_along_best_axis_1e-16_ohm_m2": 8.55, "resistivity_times_mean_free_path_along_worst_axis_1e-16_ohm_m2": 14.5}, "structure": {"cell": {"a": 2.857, "c": 25.806}, "sites": [["Ag", "1a", 0, 0, 0], ["Zn", "1b", 0, 0, 0.5], ["Zn", "2c", 0, 0, 0.252], ["Zn", "2d", "1/3", "2/3", 0.0851], ["Zn", "2d", "1/3", "2/3", 0.3325], ["Al", "2d", "1/3", "2/3", 0.5838], ["Al", "2d", "1/3", "2/3", 0.8316]], "relaxed_in": "r²SCAN", "starting_structure": "a calculated one from the Alexandria database"}, "ground_state": {"method": "r²SCAN", "program": "dft", "energy_above_hull_meV_per_atom": 33, "magnetic_order": "none"}, "notes_on_the_results": {"notes": ["The plasma frequency is 8.40 eV in the ab plane and 6.25 along c, with a root mean square of 7.75. On their own k-mesh, these sums have 0.27 states per eV and atom at the Fermi level.", "The resistivity times λ is 8.55 × 10⁻¹⁶ Ω m² in the ab plane and 14.5 along c, with a harmonic mean of 9.90.", "A check of the slopes at some points suggests that the interpolation makes the plasma frequency about 3% too low."]}, "run_times": {"this_property": ["r²SCAN single point with band energies, 43 runs (12 atoms, 392 k-points): from 11 s (bands at 60 k-points) to 31 s (bands at 763 k-points) on 16 vCPUs, summing to 13 min.", "BoltzTraP2, band interpolation and Boltzmann transport, 5 runs (12 atoms, 9 bands): from 20 s (843 irreducible k-points) to 62 s (2,114 irreducible k-points) on 4 vCPUs (AMD EPYC), summing to 2.5 min.", "BoltzTraP2, band interpolation and Boltzmann transport, 2 runs (12 atoms, 9 bands): 3.2 min (6,389 irreducible k-points) and 21 min (15,246 irreducible k-points) on 32 vCPUs (AMD EPYC).", "Together these used 16 vCPU-hours."]}}